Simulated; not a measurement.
{"formula": "V4CrAl", "space_group": "P2/m", "property": "Bader charges", "method": {"name": "r²SCAN, with Bader's analysis of the density", "program": "our DFT code", "known_error": "In our tests on over 100 crystals, our DFT code's and VASP's mean charges of an element differed by 0.01 e in the median, and by about 0.3 e at most, in perchlorates, where our DFT code's match a calculation with all the electrons."}, "notes": ["Sites are numbered by element in the order of the structure's list, and are given only where an element's atoms differ by 0.05 e or more.", "A Bader charge is not an oxidation state: in a salt it's usually smaller, and in an alloy it also counts how the atoms share the space.", "Our own script averages the atoms' charges, and gives any maximum of the density on a bond between two like atoms of a non-metal or metalloid to those atoms.", "Electrons between the atoms, as in an electride, count as an atom's unless the density has a maximum there.", "The remaining notes are on the crystal's structure and ground state.", "r²SCAN puts the magnetic metals Cr, Fe and Co too low in energy beside many of their compounds, so one that has been made can seem unstable, most of all where that element is among its competing phases.", "r²SCAN can give a metal moments that are too large, or that the real one lacks, and can choose the wrong order."], "structure": {"cell": {"a": 2.543, "b": 4.261, "c": 7.457, "beta": 90.31}, "sites": [["V", "2m", 0.3658, 0, 0.3232], ["V", "2n", 0.3269, 0.5, 0.8385], ["Cr", "1a", 0, 0, 0], ["Al", "1f", 0, 0.5, 0.5]], "relaxed_in": "r²SCAN", "starting_structure": "a calculated one from the Alexandria database"}, "values": {"mean_charges_e": {"V": 0.17, "Cr": -0.35, "Al": -0.31}, "charges_of_unlike_sites_e": {"V1": 0.13, "V2": 0.2}, "mean_basin_volumes_Å3": {"V": 13.0, "Cr": 14.0, "Al": 14.9}}, "ground_state": {"method": "r²SCAN", "program": "our DFT code", "energy_above_hull_meV_per_atom": 125, "magnetic_order": "antiferromagnetic"}, "run_times": {"this_property": ["Our DFT code, r²SCAN single point with Bader charges (12 atoms, 600 k-points, spin-polarised): 44 s on 16 vCPUs (Intel Xeon)."]}}